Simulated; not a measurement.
{"formula": "MnGeSe4", "space_group": "P2/m", "property": "lattice thermal conductivity", "of": {"temperature_K": 300}, "method": {"name": "the phonons' Boltzmann equation with three-phonon, four-phonon and isotope scattering but none by electrons or spins, and wave-like tunnelling between branches, on forces from r²SCAN+rVV10", "program": "The DFT code, phono3py 4.13 and FourPhonon 1.3, with our own scripts for the force constants", "known_error": "In our test on six metals, against the lattice's part in published calculations that have the electrons' scattering, three came within 15% and three were about 2 to 4 times too high, and four carbides and nitrides that we checked for their high values were 4 to 9 times too high."}, "notes": ["The crystal is taken as perfectly ordered, and any mixing of its elements on one kind of site, as in a solid solution, would usually lower the conductivity, and greatly if their masses differ widely.", "The conductivity is a mean over directions, for the perfect lattice as it is at 0 K, whether or not that survives to this temperature.", "The force constants were fitted to the forces in 118 randomly displaced supercells, without the long-range forces of Born charges, which need a gap.", "Across weak bonds the value is the least sure: in three layered crystals, other random supercells moved it by 11 to 24%, and the ratio of the best direction to the worst by up to 37%.", "The forces are those of the antiferromagnetic state that was calculated, at 0 K. Heat that the spins carry is left out, and so is their scattering of phonons. That scattering would lower the lattice's part, above all where the spins are disordered.", "The strongest bonds set the cubic forces' share, which says little of a loosely held atom.", "The carriers' medians are weighted by the heat that each mode carries, and that of the free path needn't be the product of the other two. These medians follow whichever modes still carry the heat, so more scattering can raise them.", "The carriers' speed along a direction is only its part that way, and the figures that name no direction are of the mean.", "Branches are counted from the lowest at each wavevector.", "The phonons' mesh has 2,299 wavevectors, and a listed mode's share of the heat is that of all its equivalent wavevectors together. The modes nearest Γ also stand for the longer waves that the mesh misses, so their shares, and those of the lowest frequencies, depend on the mesh.", "Tunnelling between branches is in the conductivity, and is left out of the shares of the heat and of the medians.", "The grains' walls are taken to scatter every phonon. The values by axis within one grain include tunnelling.", "An element's sites are numbered in the order in which the structure lists them.", "The heat capacity and the diffusivity too are the vibrations' alone.", "The supercells' electrons are smeared by 0.2 eV, which weakens any anomaly that comes from the Fermi surface.", "Wavevectors q are in the reciprocal axes of the conventional cell.", "The remaining notes are on the crystal's structure and ground state.", "Without a U, r²SCAN+rVV10 can turn an insulating sulfide or selenide with moments into a metal, as r²SCAN did GaV₄S₈ in our tests, though most such metals had no gap in HSE06 either.", "r²SCAN+rVV10 can give a metal moments that are too large, or that the real one lacks, and can choose the wrong order."], "structure": {"cell": {"a": 6.25, "b": 3.55, "c": 6.342, "beta": 109.43}, "sites": [["Mn", "1a", 0, 0, 0], ["Ge", "1e", 0.5, 0.5, 0], ["Se", "2m", 0.2406, 0, 0.758], ["Se", "2n", 0.2403, 0.5, 0.2369]], "relaxed_in": "r²SCAN+rVV10", "starting_structure": "a calculated one from the Alexandria database"}, "values": {"conductivity_W_per_m_K": 9.4, "conductivity_by_axis_W_per_m_K": {"a": 13, "b": 14, "c": 2.8}, "principal_conductivities_W_per_m_K": [1.6, 13, 14], "isotopically_pure_conductivity_W_per_m_K": 9.7, "conductivity_in_100_nm_grains_W_per_m_K": 6.1, "conductivity_by_axis_within_one_100_nm_grain_W_per_m_K": {"a": 8.2, "b": 9.3, "c": 1.6}, "frequency_below_which_heat_is_carried_in_100_nm_grains_cm-1": {"50%": 70, "90%": 126}, "percent_of_heat_by_the_lowest_three_branches_in_100_nm_grains": 64, "lattice_thermal_diffusivity_mm2_per_s": 5.3, "isochoric_heat_capacity_MJ_per_m3_K": 1.77, "heat_carriers": {"median_free_path_nm": 41, "median_speed_km_per_s": 2.4, "median_lifetime_ps": 14, "percent_of_heat_capacity_that_carries_half_the_heat": 3.2}, "heat_carriers_along_the_best_direction": {"median_speed_km_per_s": 2.1, "median_lifetime_ps": 13, "percent_of_heat_capacity_that_carries_half_the_heat": 2.3}, "heat_carriers_along_the_worst_direction": {"median_speed_km_per_s": 1.2, "median_lifetime_ps": 52, "percent_of_heat_capacity_that_carries_half_the_heat": 0.18}, "frequency_below_which_heat_is_carried_cm-1": {"50%": 58, "90%": 114}, "percent_of_heat_by_frequency_cm-1": {"0 to 20": 8, "20 to 40": 23, "40 to 60": 20, "60 to 80": 17, "80 to 100": 14, "100 to 120": 10, "120 to 140": 3, "140 to 160": 2, "over 160": 4}, "percent_of_heat_by_branch": {"1": 14, "2": 24, "3": 34, "4": 12, "5": 8, "6": 2, "7 to 18": 6}, "modes_that_carry_the_most_heat": [{"branch": 3, "at": "q = (0, 1/19, 1/11)", "equivalent_wavevectors": 4, "frequency_cm-1": 24, "speed_km_per_s": 4.1, "lifetime_ps": 85, "percent_of_heat": 1.4}, {"branch": 3, "at": "q = (0, 1/19, 0)", "equivalent_wavevectors": 2, "frequency_cm-1": 22, "speed_km_per_s": 4.4, "lifetime_ps": 110, "percent_of_heat": 1.3}, {"branch": 3, "at": "q = (0, 0, 1/11)", "equivalent_wavevectors": 2, "frequency_cm-1": 12, "speed_km_per_s": 2.3, "lifetime_ps": 380, "percent_of_heat": 1.1}, {"branch": 3, "at": "q = (1/11, 0, 0)", "equivalent_wavevectors": 2, "frequency_cm-1": 23, "speed_km_per_s": 4.7, "lifetime_ps": 91, "percent_of_heat": 1.1}, {"branch": 3, "at": "q = (1/11, 0, −1/11)", "equivalent_wavevectors": 2, "frequency_cm-1": 24, "speed_km_per_s": 4.6, "lifetime_ps": 78, "percent_of_heat": 0.9}, {"branch": 3, "at": "q = (1/11, 1/19, −1/11)", "equivalent_wavevectors": 4, "frequency_cm-1": 32, "speed_km_per_s": 4.4, "lifetime_ps": 46, "percent_of_heat": 0.9}, {"branch": 3, "at": "q = (1/11, 1/19, 0)", "equivalent_wavevectors": 4, "frequency_cm-1": 32, "speed_km_per_s": 4.5, "lifetime_ps": 44, "percent_of_heat": 0.9}, {"branch": 2, "at": "q = (0, 1/19, 0)", "equivalent_wavevectors": 2, "frequency_cm-1": 14, "speed_km_per_s": 2.8, "lifetime_ps": 150, "percent_of_heat": 0.7}], "heat_capacity_weighted_anharmonic_linewidth_percent_of_frequency": 1.1, "cubic_forces_at_classical_thermal_displacements_percent_of_harmonic": 21, "four_phonon_percent_of_heat_carrying_phonons_scattering": 6, "tunnelling_percent_of_conductivity": 1}, "ground_state": {"method": "r²SCAN+rVV10", "program": "dft", "energy_above_hull_meV_per_atom": 67, "magnetic_order": "antiferromagnetic"}, "notes_on_the_results": {"notes": ["The direction of the lowest principal value lies along the normal to a and b.", "In r²SCAN+rVV10 the crystal has no gap, or one of under 0.1 eV. Heat that electrons carry, which is most of a good metal's, is left out, and so is their scattering of phonons. In our test, InAs, InSb and black phosphorus, whose calculated gaps are under 0.1 eV, came within 13% of their measured conductivities. Cu, TiC and θ-TaN came within 15% of the lattice's part in published calculations that have that scattering, but W was 4 times as high. Al was about 2 to 3.5 times as high as published even without it. TiN, HfN, TaC and NbC, which were checked for their high values, were 4 to 9 times as high as published lattice parts.", "The conductivity would be 7% higher without four-phonon scattering, and 7% lower in the relaxation-time approximation.", "Our own correction for the longest sound waves, which phono3py's mesh samples poorly, gives 6% of the conductivity.", "By the fitted force constants, the lowest optical mode at Γ is 88 cm⁻¹, with 63% of its kinetic energy on Se (34% on Se2 and 29% on Se1), 21% on Ge and 16% on Mn; and the lowest mode of the waves that double the cell, at q = (0, 0, 1/2), is 22 cm⁻¹, moving the atoms mostly along b, with 70% of its kinetic energy on Se (36% on Se1 and 34% on Se2), 17% on Ge and 12% on Mn. Under 40 cm⁻¹ the fit can be off by tens of cm⁻¹, and can hide a weak instability. A mode can be low because its atoms are heavy, so these shares needn't show which atom is held most loosely.", "A separate calculation of its harmonic spectrum, by frozen waves, found no imaginary mode at its own wavevectors."]}, "run_times": {"this_property": ["Drawing of randomly displaced supercells: 1 s on 4 vCPUs (AMD EPYC).", "r²SCAN+rVV10 single point, 122 runs (spin-polarised): from 33 s (36 atoms, 24 k-points) to 1.9 min (60 atoms, 14 k-points) on 16 vCPUs (AMD EPYC), summing to 2.2 h.", "phono3py and FourPhonon, phonon Boltzmann transport with three-phonon scattering and randomly sampled four-phonon processes, after a fit of force constants to given forces (6 atoms, 2,299 three-phonon q-points): 8.1 min on 16 vCPUs (AMD EPYC).", "Together these used 37 vCPU-hours."]}}